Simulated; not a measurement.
{"material": "amorphous Ti₂₉Te₇₁ oxide", "nominal_atomic_percent": {"O": 66.67, "Te": 23.67, "Ti": 9.67}, "how_its_cells_were_made": "The learned potential PET-MAD-S 1.6 cooled 6 melts of about 102 atoms (starting temperature 3000 to 3500 K) at 67 to 78 K/ps, with its pressure corrected to DFT's, to 45% of their starting temperature, and then to 300 K in a few ps. VASP, in r²SCAN+rVV10 without spin, then relaxed each glass's atoms and volume at 0 K. Springs kept the hot anions from pairing. So fast a quench leaves more disorder than a real glass has, and the composition may really crystallise or unmix.", "cell": "Number 1 of 6. One cell's values scatter about the glass's.", "atoms_in_the_cell": {"O": 68, "Te": 24, "Ti": 10}, "structure": {"method": "A learned potential's quench, last relaxed in r²SCAN+rVV10 by our DFT code.", "cubic_cell_side_angstrom": 11.584, "positions_angstrom": {"O": [[10.39, 1.3, 4.63], [10.96, 9.57, 5.11], [8.72, 9.41, 11.52], [1.42, 1.17, 4.53], [0.07, 5.72, 1.6], [4.9, 7.15, 1.89], [7.93, 1.41, 5.99], [7.82, 7.62, 2.17], [3.69, 10.23, 6.06], [2.94, 1.08, 9.1], [5.61, 2.67, 7.29], [5.23, 5.85, 7.56], [1.38, 11.25, 6.52], [1.76, 10.36, 3.51], [4.42, 5.58, 4.62], [3.72, 10.07, 10.73], [6.73, 5.09, 9.82], [0.69, 5.81, 10.45], [5.43, 11.21, 1.04], [10.34, 3.33, 8.8], [10.58, 6.45, 4.02], [2.82, 3.64, 3.55], [5.89, 9.4, 2.86], [10.36, 0.27, 7.12], [10.03, 1.1, 1.1], [4.04, 0.51, 3.9], [4.99, 11.36, 8.05], [8.41, 10.73, 5.05], [8.51, 9.6, 7.46], [10.29, 3.86, 0.36], [7.75, 3.85, 1.2], [5.13, 2.65, 4.79], [3.22, 2.91, 11.03], [1.75, 8.16, 5.74], [0.42, 2.69, 6.61], [1.0, 1.39, 11.23], [5.95, 8.6, 6.16], [5.68, 1.5, 10.17], [8.33, 5.33, 4.44], [7.42, 1.35, 0.72], [5.29, 2.29, 1.97], [1.36, 3.18, 8.98], [10.92, 7.16, 6.64], [10.16, 4.57, 6.44], [1.1, 11.04, 9.12], [2.61, 1.63, 1.8], [2.29, 6.24, 3.08], [10.95, 10.16, 1.86], [6.04, 8.76, 0.01], [3.02, 7.44, 10.15], [3.26, 5.08, 9.61], [1.79, 7.64, 0.78], [8.2, 1.91, 3.12], [3.47, 4.13, 6.39], [9.81, 7.04, 0.45], [8.2, 10.87, 2.05], [4.06, 8.2, 4.3], [3.42, 1.09, 6.45], [10.48, 11.07, 10.65], [8.19, 6.41, 7.11], [8.53, 8.0, 5.25], [7.62, 0.42, 8.39], [9.42, 5.53, 9.88], [6.69, 7.88, 8.77], [10.04, 3.67, 2.99], [1.84, 10.84, 0.86], [2.78, 9.44, 8.37], [8.1, 2.9, 10.32]], "Te": [[2.57, 5.07, 4.69], [5.78, 7.55, 3.45], [9.39, 5.53, 2.87], [2.16, 9.22, 10.19], [0.78, 11.46, 2.28], [3.26, 3.14, 9.11], [6.2, 11.41, 9.51], [3.98, 8.38, 6.18], [8.93, 2.49, 4.77], [11.49, 0.77, 9.76], [5.34, 4.33, 6.07], [0.85, 7.25, 2.38], [9.26, 9.35, 4.17], [2.89, 1.01, 0.01], [7.94, 7.74, 0.27], [4.74, 9.37, 1.19], [6.53, 2.95, 0.01], [0.26, 8.78, 6.66], [8.44, 4.22, 8.97], [5.31, 1.17, 6.14], [2.42, 5.93, 11.2], [6.7, 0.42, 2.35], [5.54, 6.47, 9.3], [0.06, 4.18, 7.74]], "Ti": [[10.63, 5.54, 11.38], [9.61, 10.86, 0.78], [9.31, 2.73, 1.46], [0.15, 1.06, 5.91], [8.66, 11.4, 6.92], [7.5, 8.16, 7.07], [2.59, 11.4, 4.85], [9.47, 6.16, 5.83], [2.83, 11.33, 7.87], [3.92, 2.18, 3.09]]}}, "density": {"method": "The volume that VASP's r²SCAN+rVV10 gave after the learned potential's quench.", "known_error": "It was 4% from the measured density (root mean square) in 45 oxide glasses and dense films.", "g_per_cm3": 4.95}, "thermal_conductivity": {"method": "Calculated by the harmonic theory of Allen and Feldman, in r²SCAN+rVV10 without spin, by our plane-wave PAW DFT code. That relaxed the cell's atoms again at its volume, to 0.003 eV/Å, and found its force constants by perturbation theory, at 500 eV and Γ. They were interpolated to 4×4×4 wavevectors, with the long-ranged forces of the Born charges. A mode's diffusivity sums its couplings to the others by the heat flux, and we gave that sum's delta function a Gaussian's standard deviation of 1 meV, which is four spacings of the lower half of the modes. The modes have Bose–Einstein statistics, and the structure is frozen at every temperature. Anharmonicity, the long free paths of sound waves, any electrons' heat and a film's interfaces are left out.", "known_error": "It usually reads low, and it failed its check on films. For about 55 bulk oxide glasses at room temperature, it gave a median 0.8 of the measured value, and 0.65 to 1.1 for eight in ten. About a quarter of those were measured as diffusivities, which we multiplied by our own heat capacities. For 19 oxide and nitride films the median was 0.8 too, but that range was 0.5 to 1.6, and it predicted the changes between one laboratory's films no better than assuming none. In–Zn and In–Ga–Zn oxides read 0.45 to 0.75, and no oxide of Hf or Zr could be checked. Other temperatures are nearly unchecked, and the cold values can be much lower still, as Si₃N₄'s was at 100 K.", "at_300_k_w_per_m_k": 0.539, "along_x_y_and_z_at_300_k_w_per_m_k": [0.538, 0.569, 0.508], "by_temperature_w_per_m_k": {"100 K": 0.294, "150 K": 0.388, "200 K": 0.455, "250 K": 0.503, "300 K": 0.539, "400 K": 0.584, "500 K": 0.61, "600 K": 0.625}}, "dielectric_response": {"method": "Perturbation theory in r²SCAN+rVV10 by our DFT code, on a shifted 2×2×2 mesh, with the ions' part from the harmonic modes at Γ. One soft mode can dominate that part in a cell.", "known_error": "These weren't themselves checked against measurements. In 356 oxide cells both constants were a median 2% above those of a method in VASP, whose static constant erred by about 25% against measured oxides. That one was 1.6 to 1.8 times too high for five of nine films with much La or Zr, and only 0.4 to 0.6 of the four highest measured constants, those of Nb₂O₅, SrTa₂O₆, LaLuO₃ and a bismuth borate.", "electronic_dielectric_constant": 4.56, "static_dielectric_constant": 19.7, "mean_born_charges_e": {"O": -2.3, "Te": 4.37, "Ti": 5.12}}, "run_times": ["r²SCAN+rVV10 relaxation, perturbation theory with a field and Allen–Feldman sums in our DFT code (102 atoms): 819 s on 16 vCPUs (AMD EPYC)."]}